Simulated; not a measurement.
{"formula": "BaCdCoF6", "space_group": "P-31c", "property": "barrier to an ion's migration", "of": {"ion": "Ba", "charge": 2, "mechanism": "interstitial", "path": "the easiest"}, "method": {"name": "a search for hops in the learned potential PET-OMat, which gave no path to be calculated in r²SCAN+U (U = 2.3 eV on Co)", "program": "UPET 0.3.1 and ASE 3.30", "known_error": "For insulators' own interstitials we have compared only four barriers with measurements, and plain r²SCAN was 0.2 to 0.4 eV too low for F in three fluorites, and 0.06 for Ag in AgBr; none of those tests was on a magnet."}, "notes": ["Within one search, any second potential only recalculates the energies, with no atom moved, and its figures aren't given here.", "The remaining notes are on the crystal's structure and ground state.", "In our tests on five chlorides and bromides, the gap in r²SCAN with a U was up to 1.5 eV too narrow. We have tested no fluoride, whose gap may be several eV too narrow.", "r²SCAN+U can choose the wrong magnetic order, or give one to a crystal that really has none."], "caution": "The crystal's structure or ground state is in some doubt; see the notes after the results.", "values": {"barrier_eV": null}, "structure": {"cell": {"a": 5.664, "c": 10.966}, "sites": [["Ba", "2b", 0, 0, 0], ["Cd", "2c", "1/3", "2/3", 0.25], ["Co", "2d", "2/3", "1/3", 0.25], ["F", "12i", 0.0237, 0.3762, 0.6457]], "relaxed_in": "r²SCAN+U (U = 2.3 eV on Co)", "starting_structure": "a calculated one from the Alexandria database"}, "ground_state": {"method": "r²SCAN+U", "program": "dft", "energy_above_hull_meV_per_atom": 52, "magnetic_order": "ferromagnetic", "kind_of_order_is_decided_in_this_method": false}, "notes_on_the_results": {"notes": ["No barrier is given, since in the learned potential PET-OMat the atoms round the interstitial rearrange too far for it to be followed from site to site, which can be a sign that the crystal itself is unstable. That rests on structures that the potential relaxed and DFT didn't.", "The remaining notes are on the crystal's structure and ground state.", "The magnetic order is undecided, since the lowest states are too close to rank with confidence."]}, "run_times": {"this_property": ["The learned potential PET-OMat, relaxations and nudged elastic bands for an interstitial's hops, unfinished (55 atoms): 42 s on 16 vCPUs (AMD EPYC)."]}}